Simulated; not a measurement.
{"formula": "Rb2ZnH4", "space_group": "Pnma", "property": "point defect", "of": {"defect": "Sr on Rb's site", "site": ["Rb", "4c", 0.0172, 0.25, 0.185]}, "method": {"name": "r²SCAN supercell at one k-point, searched from several starting structures in PBEsol, corrected for its size, and set against HSE06's band edges", "program": "VASP 6.6.1, with our DFT code for the band edges and the permittivity, and pydefect 0.10.1 for the correction"}, "notes": ["Charges from +1 to −1 were calculated, in a supercell of 56 atoms whose images lie 10.1 Å apart. There, at one mean-value k-point, away from Γ, VASP relaxed twelve defect structures with PBEsol, and then, with r²SCAN, the best at each charge that the defect held. A relaxation stops, often at its first step in the second functional, once it is predicted to gain under 4 meV more in the first or 8 meV in the second, and that gain is counted. One that runs out of steps may have up to 50 meV left. The size correction (after Kumagai and Oba) uses a static permittivity of 6.5 to 7.2 by axis. Of two sites it is on the one that is lowest at a charge of +1, by 0.15 eV in PBEsol. Its other charges were started only there, and on another site its levels may differ.", "This Sr has its usual valence at a charge of +1, so at −1 the last electrons may be trapped on the host's atoms beside it. Only the nearest neighbours are listed, so longer bonds may be left out. HSE06 often makes so wide a gap too narrow, by a few tenths of an eV or, in the widest, by over 2 eV, so levels may lie further from one edge or both than is given, and one just inside the true gap may be missed. The edges' error also passes into the formation energies of charged states, and of those with a shallow or localised carrier.", "The remaining notes are on the crystal's structure and ground state.", "The gap in r²SCAN is typically 20 to 30% too narrow, by our tests."], "caution": "Some of these results are doubtful; see the notes after them.", "structure": {"cell": {"a": 8.142, "b": 5.997, "c": 10.55}, "sites": [["Rb", "4c", 0.0172, 0.25, 0.185], ["Rb", "4c", 0.3407, 0.25, 0.9045], ["Zn", "4c", 0.2578, 0.25, 0.5825], ["H", "4c", 0.1949, 0.25, 0.4337], ["H", "4c", 0.459, 0.25, 0.5937], ["H", "8d", 0.1835, 0.0261, 0.652]], "relaxed_in": "r²SCAN", "starting_structure": "a calculated one from the Materials Project"}, "values": {"host_band_gap_eV": 5.19, "stable_charges": [1, -1], "transition_levels": [{"charges": "+1/-1", "above_valence_band_eV": 4.8, "below_conduction_band_eV": 0.39}], "formation_energy_with_fermi_level_at_valence_band_top_eV": {"+1": -1.82, "-1": 7.78}, "formation_energy_with_fermi_level_in_mid_gap_eV": 0.77, "growth_for_these_energies": {"chemical_potentials_from_elements_at_0_K_eV": {"Sr": -1.88, "Rb": 0.0}, "in_equilibrium_with": ["elemental Rb", "solid RbZn₁₃ from the Materials Project", "solid Sr₄Zn₅₁ from the Materials Project"]}}, "ground_state": {"method": "r²SCAN", "program": "our DFT code", "energy_above_hull_meV_per_atom": 0, "magnetic_order": "none"}, "notes_on_the_results": {"notes": ["Aligned by the mean electrostatic potential, HSE06's valence-band top lies 0.47 eV below r²SCAN's, and its conduction-band bottom 0.14 eV above r²SCAN's, whose gap is 4.58 eV with the supercell's settings. Unless it is said below, a deep level stays put while those edges move, so its depth changes by that edge's shift.", "The level (+1/−1) takes more than one electron at once (negative U), and there the charge 0 lies 0.21 eV higher by a hydrogen-like estimate.", "At a charge of +1, it has 9 H at 2.57 to 2.84 Å and 1 Zn at 3.30 Å, where Rb had 9 H at 2.89 to 3.16 Å and 1 Zn at 3.52 Å. At a charge of −1, it has 8 H at 2.27 to 3.31 Å and 1 Zn at 3.17 Å, where Rb had 9 H at 2.89 to 3.16 Å and 1 Zn at 3.52 Å (of which 1 H is now 3.51 Å away), and one H atom has moved 2.0 Å off its site.", "By these energies the crystal can't form from H₂ at 1000 K and 1 bar (−0.71 eV for H), so the growth that needs the least of that gas is taken, whether or not it is the best.", "At a charge of −1 the extra electrons spread widely from each of the search's usual starting structures that settled in PBEsol, whose conduction band lies too low. So four distorted starting structures were relaxed again at a k-point where that band lies 0.38 eV higher. The lowest structure that kept those electrons localised was relaxed in r²SCAN at the usual k-point, and kept them there too.", "With the Fermi level less than 1.82 eV above the valence-band top its energy is below zero, so it would form until it had pushed the Fermi level back."], "on_the_method": {"known_error": "Twenty donors' levels were 0.15 eV from measured ones on average, but the seven deeper than 0.1 eV were 0.4 off and the worst 1.4; formation energies were 0.5 eV off for Schottky and Frenkel pairs, nearly all in halides, and a like calculation of neutral oxygen vacancies was 0.8 eV off."}}, "run_times": {"this_property": ["Our DFT code, r²SCAN single point (28 atoms, 24 k-points): 13 s on 4 vCPUs (AMD EPYC).", "Our DFT code, HSE06 single point with band energies (28 atoms, 18 k-points, bands at 4 k-points): 2.6 min on 16 vCPUs (AMD EPYC).", "Our DFT code, r²SCAN single point with band energies (28 atoms, 54 k-points, bands at 4 k-points): 7 s on 16 vCPUs (AMD EPYC).", "Our DFT code, r²SCAN DFPT Γ-point phonons, permittivity and Born charges with their ground state (28 atoms, 24 k-points, further k-points of its own for the field's response): 58 s on 16 vCPUs (AMD EPYC).", "pydefect, finite-size charge corrections, 12 runs: 2 s each on 4 vCPUs (Intel Xeon), summing to 24 s.", "Its runs, timed or not, include those on the perfect crystal, and any on an element, but not those behind its hull of competing phases."]}}